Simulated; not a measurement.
{"formula": "CaCoF4", "space_group": "I4_1/a", "property": "lattice thermal conductivity", "of": {"temperature_K": 300}, "method": {"name": "harmonic phonons by finite displacements in r²SCAN+U", "program": "Our DFT code for the forces and phonopy 4.13 for the interpolation, with our own scripts for the force constants and sums", "known_error": "In our tests of r²SCAN, 11 of 136 crystals with a measured structure had an imaginary mode, and in 7 crystals whose lowest mode was at 20i to 73i cm⁻¹, VASP's lay within 9 cm⁻¹ of it."}, "notes": ["Wavevectors q are in the reciprocal axes of the conventional cell.", "The remaining notes are on the crystal's structure and ground state.", "In our tests on five chlorides and bromides, the gap in r²SCAN with a U was up to 1.5 eV too narrow. We have tested no fluoride, whose gap may be several eV too narrow.", "r²SCAN+U can choose the wrong magnetic order, or give one to a crystal that really has none."], "caution": "Some of these results are doubtful; see the notes after them.", "structure": {"origin_choice": 2, "cell": {"a": 5.26, "c": 10.854}, "sites": [["Ca", "4a", 0, 0.25, 0.125], ["Co", "4b", 0, 0.25, 0.625], ["F", "16f", 0.1942, 0.001, 0.2787]], "relaxed_in": "r²SCAN+U (U = 2.3 eV on Co)", "starting_structure": "a calculated one from the Alexandria database"}, "values": {"conductivity_W_per_m_K": null}, "ground_state": {"method": "r²SCAN+U", "program": "our DFT code", "energy_above_hull_meV_per_atom": 25, "magnetic_order": "antiferromagnetic"}, "notes_on_the_results": {"notes": ["No conductivity was calculated, since the Boltzmann equation needs every phonon to be real.", "There are imaginary modes at 2 of the 4 wavevectors that were calculated. The lowest calculated mode is 42i cm⁻¹ at the zone-boundary point q = (0, 0, 1). It has 76% of its kinetic energy on F and 18% on Co. F moves furthest. So the crystal would distort at 0 K, unless zero-point motion prevents it. Heat can make such a structure stable, which harmonic phonons can't show."]}, "run_times": {"this_property": ["Our DFT code, r²SCAN+U single point (12 atoms, 128 k-points, spin-polarised): 25 s on 4 vCPUs (AMD EPYC).", "Our DFT code, r²SCAN+U single point, 42 runs (spin-polarised): from 17 s (12 atoms, 128 k-points) to 45 s (24 atoms, 64 k-points) on 16 vCPUs, summing to 22 min.", "Our DFT code, PBEsol+U single point, 5 runs (12 atoms, spin-polarised): from 8 s (32 k-points, light settings) to 27 s (245 k-points) on 4 vCPUs (AMD EPYC), summing to 65 s.", "Our DFT code, PBEsol+U search for the lowest filling of the orbitals, 2 runs (12 atoms, 16 k-points, spin-polarised, light settings): 6 s each on 4 vCPUs (AMD EPYC).", "Our DFT code, PBEsol+U relaxation (12 atoms, 75 k-points, spin-polarised, 5 steps): 19 s on 4 vCPUs (AMD EPYC).", "Our DFT code, PBEsol+U single point with band energies (12 atoms, 245 k-points, bands at 82 k-points, spin-polarised): 16 s on 16 vCPUs (AMD EPYC).", "Our DFT code, PBEsol+U single point with band energies (12 atoms, 245 k-points, bands at 45 k-points, spin-polarised): 29 s on 4 vCPUs (Intel Xeon).", "Our DFT code, PBEsol+U DFPT permittivity and Born charges with their ground state (12 atoms, 75 k-points, further k-points of its own for the field's response, spin-polarised): 21 s on 16 vCPUs (AMD EPYC).", "phonopy, phonon spectrum and thermal properties from given force constants (12 atoms): 6 s on 4 vCPUs (AMD EPYC).", "phonopy, phonon density of states from given force constants (12 atoms): 3 s on 4 vCPUs (AMD EPYC).", "Together these used 6.1 vCPU-hours."]}}